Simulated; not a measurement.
{"property": "binding of a point defect to a dislocation", "host": "Si", "host_structure": "diamond-cubic", "dislocation": "Lomer edge dislocation", "burgers_vector": "1/2⟨110⟩, 3.85 Å long", "line": "⟨110⟩", "glide_plane": "{001}", "form": "5/7 ring (rings as seen along the line)", "defect": "interstitial Fe", "series": ["Interstitials at the Lomer edge dislocation in Si, by defect", "Interstitial Fe at the dislocations of Si, by dislocation", "Interstitial Fe at the Lomer edge dislocation in diamond-cubic elements, by host"], "definition": "The defect's energy in the perfect crystal less that at its best place found at the core, each over the same cell without it, so that a positive value means attraction. The defect is defined by the atoms added and removed, and may take any shape. The main value has the Fermi level at the middle of each method's own gap, and on each side the charge that HSE06 makes stable there, among those found. The cores' own bands keep their filling.", "cell": "A periodic cell of 560 atoms, 15.4 Å long along the line, has two straight dislocations of opposite sign. Each lies 19 Å from the nearest other, and the cell was strained to cancel its mean stress, except along the line. One dislocation takes the defect.", "method": "Plane-wave PAW DFT in our DFT code, at 0 K, with no vibrations or spin–orbit coupling. Every run has a cutoff of 330 eV (the middle of its fade, and below the program's default for many elements) and Gaussian smearing of 0.01 eV. r²SCAN relaxed the structures, at its own lattice. The values in HSE06 and a dielectric-dependent r²SCAN hybrid (8.5% exact exchange, which is 1/ε∞ in r²SCAN) are single points on those. Each supercell's energy follows our DFT code's search for lower electronic states, magnetic ones included. The reference is a perfect supercell of 576 atoms with the same length along the line. Forces are under 0.02 eV/Å, at the k-point (¼, ¼, ¼). Charged cells have Kumagai and Oba's correction, with r²SCAN's static permittivity (a mean of 11.7), and the two cells are aligned by the potential at the atoms farthest from the cores. A charge counts only where our own test finds its carriers bound to the defect, and not spread through the cell or along a core. A carrier that only a hybrid's own relaxation would trap is missed.", "search": "At the core the learned potential PET-OMat made 96 relaxations, from unlike hollows and other places and from random leaps. At each charge of the main search another learned potential relaxed 76 starts. In 88 more in all, the interstitial had changed places with a near atom. DFT relaxed 8 structures: the lowest of those, and at other charges its own lowest. The perfect crystal was searched likewise, with 5 in DFT.", "known_errors": "This kind of calculation missed its small check against measurements. In Si, r²SCAN binds neutral O 44% and neutral B 90% more strongly than measured, and neutral Au 53% more weakly, though measurements average over sites. A weaker check of sites, mostly against images of nitride alloys, passed with 9 of 10: in eight cases in GaN, AlN and diamond (four from one experiment) r²SCAN puts the solute on the observed side of the core, as its size alone would, and in GaN it picks the dislocation that gathers more Al, but not the one that gathers more Mg. Binding energies in other hosts, and the charge levels, are unchecked. In 15 repeats, a cell with 1.8 times the atoms changed r²SCAN's binding by 0.025 eV (3%) on average, and by up to 0.08 eV (20%) for a charged dopant in GaAs. In 5, a longer line changed it by 0.016 eV (1%) on average. In 29 random cases, two searches from different seeds, one twice as wide and neither with exchanges of atoms, gave main values within 0.05 eV in 25. For a vacancy and an interstitial in SiC they differed by 0.6 and 0.7 eV (19 and 66%). In 6 cases the energy at some charge differed by over 0.1 eV, so the other charges and the levels are less sure. On 67 bindings in 14 semiconductors, r²SCAN in VASP differed by 0.024 eV (2%) on average, and at most by 0.18 eV (43%), for Cu in InP. That leaves out five in which VASP ended in another spin state, and those in which it gave no value. In 58 tests of r²SCAN, PBEsol and RPBE on small cells, these settings gave forces within 0.5% of those at 600 eV with the default cores.", "doubts": ["Some of these results are doubtful; see the notes after them."], "charge": {"at_the_core": 1, "in_the_perfect_crystal": 1}, "binding_energy_eV": {"r²SCAN": 0.3, "HSE06": 0.2, "dielectric-dependent r²SCAN hybrid": 0.24}, "by_charge": {"+2": {"r²SCAN at the core": "not calculated", "r²SCAN in the perfect crystal": "leaves holes in a band"}, "+1": {"r²SCAN at the core": "10 Si at 2.34–2.70 Å, 3.0 μB", "r²SCAN in the perfect crystal": "10 Si at 2.41–2.80 Å, 3.0 μB", "binding_eV": {"r²SCAN": 0.3, "HSE06": 0.2}}, "0": {"r²SCAN at the core": "9 Si at 2.24–2.68 Å, 2.0 μB", "r²SCAN in the perfect crystal": "10 Si at 2.39–2.73 Å, 2.0 μB", "binding_eV": {"r²SCAN": 0.22, "HSE06": 0.16}}, "−2": {"r²SCAN at the core": "leaves electrons in a band", "r²SCAN in the perfect crystal": "not calculated"}}, "charge_levels": {"about": "Transitions between the charges that count, in eV above the perfect crystal's valence edge, so with no shallow, hydrogen-like ones. HSE06 has only the charges that r²SCAN makes stable in or near its gap, at the core or in the crystal. The core's are given only within the window in which the clean core stays neutral, as judged by the clean array's bands and by opening a bond to trap two carriers.", "r²SCAN": {"crystal's_gap": 0.77, "in_the_perfect_crystal": {"+1/0": 0.15}, "window": [0.21, 0.54], "at_the_core": "none found", "binding_eV_with_the_Fermi_level_at_the_window's_ends": [0.23, 0.22]}, "HSE06": {"crystal's_gap": 1.15, "in_the_perfect_crystal": {"+1/0": 0.75}, "window": [0.23, 0.93], "at_the_core": {"+1/0": 0.78}, "binding_eV_with_the_Fermi_level_at_the_window's_ends": [0.2, 0.16]}}, "structures_in_r²SCAN": {"about": "Of the main states. Atoms are given in Å from the guest, with z along the line, and at the core y normal to {001}. The crystal's nearest neighbours are 2.36 Å apart. An interstitial's clean site is the six nearest atoms of the clean cell. A Löwdin charge depends on its basis, and suits only a comparison of the two places.", "clean_core": {"period_ang": 3.85, "in_7.70_ang_of_line": {"rings_of_3_4_5_or_7_atoms": {"5": 4, "7": 4}, "atoms_without_their_four_usual_neighbours": {}}, "shortest_and_longest_bonds_ang": {"Si–Si": [2.27, 2.56]}, "least_and_greatest_bond_angle_deg": [96, 129]}, "at_the_core": {"ang_from_the_core's_middle": 4.2, "side": "the extra half-plane's (compressed)", "clean_site's_Voronoi_volume_percent_over_the_crystal's": -8.2, "electron's_potential_energy_at_the_clean_site_over_the_far_atoms'_eV": 0.46, "nearest_atoms": "10 Si at 2.34–2.70 Å", "host_atoms_that_moved_over_0.3_bonds": 0, "Lowdin_charge_e": 0.72, "moment_added_to_the_cell_muB": 3.0, "guest's_Hirshfeld_moment_muB": 2.3, "charge_correction_eV": 0.07, "atoms": ["Fe 0.00 0.00 0.00", "Si -2.01 1.20 -0.01", "Si 0.06 -1.40 1.94", "Si 1.87 1.50 -0.02", "Si 0.07 -1.39 -1.96", "Si 1.77 0.18 1.89", "Si 1.78 0.18 -1.92", "Si -0.14 2.63 -0.01", "Si 0.60 -2.62 -0.01", "Si -1.86 -0.11 1.94", "Si -1.86 -0.11 -1.95", "Si 2.97 -2.59 -0.01", "Si 3.45 -1.35 1.91", "Si 3.45 -1.35 -1.93"]}, "in_the_perfect_crystal": {"nearest_atoms": "10 Si at 2.41–2.80 Å", "host_atoms_that_moved_over_0.3_bonds": 0, "Lowdin_charge_e": 0.77, "moment_added_to_the_cell_muB": 3.0, "guest's_Hirshfeld_moment_muB": 2.46, "charge_correction_eV": 0.06, "atoms": ["Fe 0.00 0.00 0.00", "Si -0.09 -2.41 0.00", "Si -1.21 0.78 -1.94", "Si -1.20 0.78 1.95", "Si 2.29 0.83 0.00", "Si 2.18 -1.55 0.00", "Si 1.08 1.57 -1.91", "Si 1.08 1.57 1.91", "Si -1.19 -1.60 -1.95", "Si -1.19 -1.60 1.95", "Si -2.31 1.58 0.00"]}}, "notes_on_the_results": {"doubts": ["So whatever happens over about 5 Å from a core may owe more to the cell than to a lone dislocation."]}, "run_times": ["r²SCAN relaxation of the host alone in the dipole's cell, with a search for lower electronic states, in our DFT code (560 atoms): 302 s on 32 vCPUs (AMD EPYC).", "a search of a defect's sites and shapes, with the learned potential PET-OMat, 2 runs (560 to 576 atoms): 190 to 214 s each on 16 vCPUs (AMD EPYC, Intel Xeon).", "r²SCAN relaxation of the defect in the dipole's cell, with a search for lower electronic states, in our DFT code, 8 runs (561 atoms): 657 to 2,321 s each on 32 vCPUs (AMD EPYC, Intel Xeon).", "relaxations with a learned potential, and not DFT, 12 runs (561 to 577 atoms): 6 to 20 s each on one shared H100.", "HSE06 single point of the defect in the dipole's cell, with a search for lower electronic states, in our DFT code, 2 runs (561 atoms): 112 to 173 s each on one H200.", "HSE06 single point of the host alone in the dipole's cell, with a search for lower electronic states, in our DFT code (560 atoms): 49 s on one H100.", "r²SCAN relaxation of carriers that the clean core traps, in the dipole's cell, with a search for lower electronic states, in our DFT code, 2 runs (560 atoms): 529 to 591 s each on 32 vCPUs (AMD EPYC).", "dielectric-dependent r²SCAN hybrid single point of the defect in the dipole's cell, with a search for lower electronic states, in our DFT code (561 atoms): 132 s on one H200.", "dielectric-dependent r²SCAN hybrid single point of the host alone in the dipole's cell, with a search for lower electronic states, in our DFT code (560 atoms): 56 s on one H200.", "r²SCAN relaxation of the host alone in the perfect supercell, with a search for lower electronic states, in our DFT code (576 atoms): 321 s on 32 vCPUs (AMD EPYC).", "r²SCAN relaxation of the defect in the perfect supercell, with a search for lower electronic states, in our DFT code, 5 runs (577 atoms): 716 to 1,216 s each on 32 vCPUs (AMD EPYC, Intel Xeon).", "HSE06 single point of the defect in the perfect supercell, with a search for lower electronic states, in our DFT code, 2 runs (577 atoms): 63 to 144 s each on one H200.", "HSE06 single point of the host alone in the perfect supercell, with a search for lower electronic states, in our DFT code (576 atoms): 47 s on one H100.", "dielectric-dependent r²SCAN hybrid single point of the defect in the perfect supercell, with a search for lower electronic states, in our DFT code (577 atoms): 138 s on one H200.", "dielectric-dependent r²SCAN hybrid single point of the host alone in the perfect supercell, with a search for lower electronic states, in our DFT code (576 atoms): 56 s on one H200."]}